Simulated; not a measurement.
{"property": "core-level binding energies and their shifts (XPS)", "surface": "bare anatase TiO₂(101)", "species": "F2 (fluorine), after a reaction on the surface. It is split into 2 × F (bonded to the surface's Ti). Within the adsorbate 1 F–F bond opened. Within the slab 1 Ti–O bond opened and 2 Ti–O and 1 O–O bonds formed.", "structure_from": "r²SCAN+rVV10 in our DFT code relaxed it, after a search with a learned potential. That search was for the whole adsorbate and met this product on the way, so other products may lie lower, and the barrier to it wasn't calculated. In that functional it lies at -3.63 eV from the clean slab and the free adsorbate.", "series": ["Core levels of the products of the adsorption of the halogens on bare anatase TiO₂(101), changing the halogen", "Core levels of the products of the adsorption of fluorinating gases on bare anatase TiO₂(101), changing the gas", "Core levels of the products of the adsorption of F2 on bare oxides, changing the oxide"], "slab": "The slab was cut from the bulk crystal, with 4 corrugated layers, of which the lowest is held. Its back is bare and relaxed. Here its cell has 96 O, 48 Ti and 2 F in all, on 1.16 nm², which makes 0.86 of the added species per nm².", "definition": "A binding energy is the energy that takes one electron out of that atom's core shell, with the other electrons relaxed and the nuclei held, as in the main line of an X-ray photoelectron spectrum (XPS). It counts from the clean face's vacuum level, with the substrate's own lines held where they are on the clean face, as spectra are aligned in practice. A measured spectrum counts from the sample's Fermi level, and so lies several eV lower, so it's the distances between the lines here, the substrate's included, that compare with one. A shift is this line less the other, so that a positive one is a higher binding energy. Its initial-state part is the change in the depth of the shell's Kohn–Sham level without a hole, and its final-state part is the rest, which is negative where the hole is better screened. Satellites, multiplets and vibrations are left out.", "method": "Plane-wave PAW DFT in VASP 6.6.1, in r²SCAN, HSE06 and PBEsol, all on that one structure, with a cutoff of 450 eV, real-space projectors, Gaussian smearing of 0.05 eV, the Γ point, and the Coulomb kernel cut off across the vacuum. The PAW files are O, Ti_sv and F. Each energy is the difference of two self-consistent total energies, with and without the hole (ΔSCF). The hole is spherical and has no spin, and the rest of the core is frozen. The runs have no spin. The electron leaves the slab. Our own classical correction turns the thin slab, with a hole in every cell, into a thick solid with one hole. It treats the hole as a charge in a layered dielectric (after Komsa and Pasquarello, Phys. Rev. Lett. 110, 095505, 2013), whose permittivity is the slab's own answer to a field in r²SCAN. With a hole the bands' fillings are held, with few or no empty bands, so VASP's warnings of too few bands and of their order are expected. The energy is minimised until a step gains under 3 meV, or for at most 16 steps (twice, if those still gain over 30), in PBEsol from the ground state's orbitals, and then in each other functional from the last one's. That aims at the state which grows out of the ground state, though where the hole pulls an empty level down, electrons can drift into it. Charges are Bader's, from critic2, and count the hole's own. They're only a rough guide to a shift, since a hole makes its atom's basin swell, and the border between two atoms of one element moves easily. So a species' gain of Bader electrons overstates what the hole draws from the slab, most of all where its atom is bonded to the surface. A bond here is a distance within about 0.4 Å of the sum of two covalent radii.", "scale": "The calculation gives only differences, so each functional is made to match one measured line of each element, which no shift depends on: F 1s at 694.31 eV in HF gas (as given by Beach, 1985); Ti 2p3/2 at 453.8 eV from the Fermi level in titanium (as given by the X-Ray Data Booklet), with HSE06 made to match r²SCAN on TiCl4 gas instead; O 1s at 539.9 eV in H2O gas (as given by Ozaki et al., 2016). ", "known_errors": "Our lab check was on OH, water and small molecules on oxides, half of them on TiO₂. r²SCAN missed 14 measured shifts between two lines of one element in one sample by 0.30 eV on average, or 11% of their mean size (HSE06 by 0.31 eV and PBEsol by 0.29 eV), and by 1.1 at most, and had the right sign in 14 of the 14 of 0.2 eV or more. It missed 4 distances between lines of unlike elements by 0.34 eV on average, or 0.16% (HSE06 by 0.26 eV and PBEsol by 0.53 eV), and by 0.5 at most. That met our own marks. It had no case like this one, with such a species on this sort of substrate, so these values' errors may be larger. A transition metal's own line in a compound is less sure: r²SCAN missed 6 measured shifts of Ti, Cr, Fe and Co between gases by 0.45 eV on average, or 18% (HSE06 by 0.30 eV). The scale of Ti is set in a metallic crystal, and carries over to other materials less well. On such scales r²SCAN's binding energies of gases were off from measurements by -0.1 to +0.1 eV for Sn, -1.2 to -0.3 eV for Ti, -1.1 to -0.3 eV for Cr, +0.3 to +0.4 eV for Fe and +0.2 to +0.9 eV for Co (at most 0.3%), and no other element was tested. A distance between such a line and another element's has that error too, and shifts between like compounds should be surer. On the molecules by which we chose the PAW files, r²SCAN's shifts differed on average from those of all-electron PySCF, whose whole core relaxes, by 0.03 eV for F (3%; 8 molecules; 0.01 eV in the final-state part alone), 0.09 eV for Ti (3%; 3 molecules; 0.10 eV in the final-state part alone) and 0.03 eV for O (2%; 8 molecules; 0.05 eV in the final-state part alone). In tests on a few insulators and semiconductors, a line moved by 0.03 eV on average and 0.16 at most with the holes twice as far apart, at the same coverage (21 holes, in PBEsol); by 0.03 eV on average and 0.10 at most with a thicker slab (9 holes, in PBEsol); by 0.01 eV on average and 0.08 at most with a finer k-mesh (15 holes, in PBEsol); by 0.03 eV on average and 0.13 at most with a cutoff of 600 eV and exact projectors (9 holes, in r²SCAN). Between our thin slabs of one compound, the distance of the substrate's own lines from each other varies by up to about 0.4 eV (0.7 in SrTiO₃). No shift of a surface species from a free molecule was checked against measurements, and such a one also has the error of the face's vacuum level. The lines are for this coverage, and include the field of the species in the other cells. In three PBEsol tests outside metals, a quarter of the coverage moved a line by 0.14 to 0.37 eV, or 14 to 27% of the species' change to the vacuum level. A line also depends on its structure: bonds 0.02 Å shorter moved one molecule's Hf 4f by 0.22 eV.", "not_calculated": "The lines of 1 further sort of atom in or beside the species.", "substrate": {"about": "Its own lines are of a hole on one atom near the clean slab's middle, which is only 6 Å under its outermost atoms, moved by their initial-state shifts to the mean of that element's atoms there.", "binding_energy_eV": {"Ti 2p3/2": {"r²SCAN": 463.4, "HSE06": 463.7, "PBEsol": 462.98}, "O 1s": {"r²SCAN": 535.58, "HSE06": 535.64, "PBEsol": 535.67}}, "electronic_permittivity_in_the_slab's_middle_in_r²SCAN": 5.4, "change_of_the_vacuum_level_from_the_clean_face's_in_r²SCAN_eV": 0.31}, "lines": [{"line": "F 1s", "atom": "F1", "which_is": "F, bonded to 2 Ti of the surface", "atoms_like_it_with_itself": 1, "bond_lengths_ang": {"surface Ti": [1.97, 2.01]}, "height_over_the_clean_face's_outermost_heavy_atom_ang": 0.1, "binding_energy_eV": {"r²SCAN": 690.24, "HSE06": 690.28, "PBEsol": 690.18}, "shifts": [{"from": "free F2's F bonded to F", "eV": {"r²SCAN": -6.5, "HSE06": -6.45, "PBEsol": -6.67}, "initial-state_part_in_r²SCAN_eV": -3.08, "final-state_part_in_r²SCAN_eV": -3.42}], "in_r²SCAN": {"bader_charge_without_and_with_the_hole_e": [-0.7, 0.0], "species'_gain_of_bader_electrons_with_the_hole": 0.28, "correction_for_the_hole's_images_already_included_eV": 3.1}}, {"line": "F 1s", "atom": "F2", "which_is": "F, bonded to Ti of the surface", "atoms_like_it_with_itself": 1, "bond_lengths_ang": {"surface Ti": [1.77]}, "height_over_the_clean_face's_outermost_heavy_atom_ang": 1.1, "binding_energy_eV": {"r²SCAN": 689.44, "HSE06": 689.44, "PBEsol": 689.44}, "shifts": [{"from": "free F2's F bonded to F", "eV": {"r²SCAN": -7.31, "HSE06": -7.29, "PBEsol": -7.4}, "initial-state_part_in_r²SCAN_eV": -3.67, "final-state_part_in_r²SCAN_eV": -3.64}], "in_r²SCAN": {"bader_charge_without_and_with_the_hole_e": [-0.59, 0.05], "species'_gain_of_bader_electrons_with_the_hole": 0.36, "correction_for_the_hole's_images_already_included_eV": 3.24}}, {"line": "Ti 2p3/2", "atom": "Ti3", "which_is": "surface Ti bonded to 4 O, and to 2 F of the species", "atoms_like_it_with_itself": 1, "bond_lengths_ang": {"O": [1.91, 1.96, 1.97, 2.04], "species F": [1.77, 2.01]}, "height_over_the_clean_face's_outermost_heavy_atom_ang": -0.6, "doubt": "Its energy was slow to settle, probably as electrons drifted into a level that the hole pulls down. So every functional's value may include some or all of that transfer, and a measured line may be split, or lie higher. ", "binding_energy_eV": {"r²SCAN": 464.0, "HSE06": 464.35, "PBEsol": 463.56}, "shifts": [{"from": "the substrate's own line", "eV": {"r²SCAN": 0.6, "HSE06": 0.65, "PBEsol": 0.57}, "initial-state_part_in_r²SCAN_eV": 0.26, "final-state_part_in_r²SCAN_eV": 0.34}], "in_r²SCAN": {"bader_charge_without_and_with_the_hole_e": [2.38, 2.18], "correction_for_the_hole's_images_already_included_eV": 3.0}}, {"line": "O 1s", "atom": "O4", "which_is": "surface O bonded to O and 3 Ti", "atoms_like_it_with_itself": 2, "bond_lengths_ang": {"O": [1.46], "Ti": [2.12, 2.16, 2.27]}, "height_over_the_clean_face's_outermost_heavy_atom_ang": -0.5, "doubt": "Its energy was slow to settle, probably as electrons drifted into a level that the hole pulls down. So every functional's value may include some or all of that transfer, and a measured line may be split, or lie higher. ", "binding_energy_eV": {"r²SCAN": 538.02, "HSE06": 538.15, "PBEsol": 538.1}, "shifts": [{"from": "the substrate's own line", "eV": {"r²SCAN": 2.44, "HSE06": 2.51, "PBEsol": 2.43}, "initial-state_part_in_r²SCAN_eV": 2.05, "final-state_part_in_r²SCAN_eV": 0.39}], "in_r²SCAN": {"bader_charge_without_and_with_the_hole_e": [-0.6, -0.37], "range_of_the_like_atoms'_initial-state_shifts_from_this_one_eV": [0.0, 0.25], "correction_for_the_hole's_images_already_included_eV": 2.96}}, {"line": "Ti 2p3/2", "atom": "Ti5", "which_is": "surface Ti bonded to 6 O, and to F of the species", "atoms_like_it_with_itself": 1, "bond_lengths_ang": {"O": [1.87, 1.91, 1.98, 2.04, 2.08, 2.12], "species F": [1.97]}, "height_over_the_clean_face's_outermost_heavy_atom_ang": -1.5, "binding_energy_eV": {"r²SCAN": 463.68, "HSE06": 463.99, "PBEsol": 463.25}, "shifts": [{"from": "the substrate's own line", "eV": {"r²SCAN": 0.28, "HSE06": 0.29, "PBEsol": 0.27}, "initial-state_part_in_r²SCAN_eV": 0.26, "final-state_part_in_r²SCAN_eV": 0.02}], "in_r²SCAN": {"bader_charge_without_and_with_the_hole_e": [2.32, 2.11], "correction_for_the_hole's_images_already_included_eV": 2.93}}, {"line": "Ti 2p3/2", "atom": "Ti6", "which_is": "surface Ti bonded to 7 O", "atoms_like_it_with_itself": 1, "bond_lengths_ang": {"O": "1.84 to 2.27"}, "height_over_the_clean_face's_outermost_heavy_atom_ang": -1.4, "binding_energy_eV": {"r²SCAN": 463.53, "HSE06": 463.79, "PBEsol": 463.12}, "shifts": [{"from": "the substrate's own line", "eV": {"r²SCAN": 0.13, "HSE06": 0.09, "PBEsol": 0.14}, "initial-state_part_in_r²SCAN_eV": 0.03, "final-state_part_in_r²SCAN_eV": 0.1}], "in_r²SCAN": {"bader_charge_without_and_with_the_hole_e": [2.28, 2.07], "correction_for_the_hole's_images_already_included_eV": 2.96}}], "agreement_of_the_functionals": {"shifts_whose_sign_they_agree_on": 5, "shifts_whose_sign_they_disagree_on": 0, "other_shifts_within_0.1_eV_of_zero_in_one_or_more": 1, "their_mean_span": "0.09 eV, or 3% of the shifts' mean size"}, "clean_face's_top_atoms'_binding_energies_in_r²SCAN_eV": ["O bonded to 2 Ti, 0.0 Å deep: 535.58", "Ti bonded to 5 O, 0.9 Å deep: 463.26", "O bonded to 3 Ti, 0.6 Å deep: 535.92", "Ti bonded to 6 O, 1.4 Å deep: 463.46", "O bonded to 3 Ti, 1.4 Å deep: 535.66", "O bonded to 3 Ti, 2.4 Å deep: 536.18"], "structure": {"about": "In Å, with z along the outward normal. The atoms with lines are numbered, and the rest of the species and the slab's nearest atoms follow.", "cell_ang": [[11.325, 0.0, 0.0], [0.0, 10.247, 0.0], [0.0, 0.0, 24.0]], "atoms": ["F1 0.00 0.00 0.00", "F2 -0.37 -2.29 1.04", "Ti3 -0.34 -1.86 -0.68", "O4 -2.12 1.35 -0.58", "Ti5 -0.28 1.12 -1.59", "Ti6 -4.19 1.09 -1.47", "O -2.25 1.62 -2.01", "O -4.29 -0.12 -0.08", "O -6.00 1.46 -1.51", "O 1.56 1.48 -1.51", "O -0.43 -0.65 -2.31", "O -0.35 -3.58 -1.52", "O -2.28 -2.15 -0.80", "O 1.60 -2.18 -0.84", "O -0.21 1.53 -3.53", "O -4.12 2.94 -0.78", "O -0.31 3.02 -0.87", "O -4.11 -0.70 -2.46", "O -4.23 1.51 -3.57", "Ti -2.21 3.48 -0.90", "Ti -4.14 -1.69 -0.97", "Ti 1.58 -4.00 -1.58", "Ti -2.27 -4.01 -1.56", "Ti -6.00 3.46 -0.98", "Ti -0.35 -0.29 -4.28", "Ti 1.57 3.49 -0.99", "Ti -4.13 -0.24 -4.41", "O -7.89 -0.08 -0.11"]}, "run_times": ["the ground state of a slab in VASP, in PBEsol and then r²SCAN and then HSE06, with its answer to a field (146 atoms): 5,013 s on 16 vCPUs (AMD EPYC).", "a core hole of a slab in VASP, in PBEsol and then r²SCAN and then HSE06, 6 runs (146 atoms): 1,955 to 3,755 s each on 16 vCPUs (AMD EPYC, Intel Xeon)."]}